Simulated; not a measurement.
{"formula": "C8H8CuN2O6", "space_group": "P2_1/c", "property": "electric field gradients and quadrupole couplings", "method": {"name": "r²SCAN+rVV10", "program": "dft", "known_error": "In our tests on 74 crystals, none a known magnet or with a U, 83 quadrupole couplings lay typically 10% from the measured ones, but small ones can be far off, and in four salts with nearly degenerate d orbitals Fe's Mössbauer splittings were mostly 1.6 to 3 times too large."}, "notes": ["The gradients are for atoms at rest. Vzz is the tensor's principal value of largest size. A coupling is the size of eQVzz/h, for the isotope's tabulated quadrupole moment Q (Stone, IAEA, INDC(NDS)-0833, 2021). A site's number counts its element's sites in the structure's order.", "The gradients are those of the magnetic state, whose order, uneven filling of the orbitals or slight distortion can give a site a gradient or an asymmetry that the structure's symmetry forbids. Where it makes a site's atoms differ, the largest is given. An NQR line leaves out the hyperfine field of that order, which would split it.", "Our tests had no ²H, and no ¹⁴N in a molecule. Where water or a CH₃, NH₃ or NH₄ group turns, a measured coupling is an average, and can be far smaller.", "The remaining notes are on the crystal's structure and ground state.", "r²SCAN binds monovalent Cu in oxides too weakly against divalent Cu and the metal, by about 0.1 eV for each Cu atom in our test against measurement. So it makes Cu₂O unstable against CuO and Cu, though the real one is stable.", "Without a U, the gap in r²SCAN+rVV10 of a compound with moments on an open d shell can be several times too narrow.", "r²SCAN+rVV10 can choose the wrong magnetic order, or give one to a crystal that really has none."], "caution": "Some of these results are doubtful; see the notes after them.", "structure": {"cell": {"a": 6.267, "b": 8.281, "c": 9.8, "beta": 106.36}, "sites": [["N", "4e", 0.3009, 0.1402, 0.9266], ["H", "4e", 0.1201, 0.6412, 0.176], ["H", "4e", 0.1734, 0.6014, 0.7582], ["H", "4e", 0.4856, 0.5428, 0.1532], ["H", "4e", 0.5214, 0.673, 0.301], ["Cu", "2a", 0, 0, 0], ["C", "4e", 0.1396, 0.6969, 0.9669], ["C", "4e", 0.2215, 0.7179, 0.1279], ["C", "4e", 0.3966, 0.2285, 0.8742], ["C", "4e", 0.466, 0.6671, 0.1848], ["O", "4e", 0.0298, 0.6881, 0.3939], ["O", "4e", 0.1977, 0.6168, 0.6602], ["O", "4e", 0.1873, 0.5698, 0.9139]], "relaxed_in": "r²SCAN+rVV10", "starting_structure": "a measured one from the Crystallography Open Database"}, "values": {"sites": {"N": {"Vzz_1e21_V_per_m2": -7.35, "asymmetry": 0.05, "isotope": "14N", "quadrupole_coupling_size_MHz": 3.63, "highest_NQR_line_MHz": 2.77}, "H1": {"Vzz_1e21_V_per_m2": 2.53, "asymmetry": 0.06, "isotope": "2H", "quadrupole_coupling_size_MHz": 0.175, "highest_NQR_line_MHz": 0.134}, "H2": {"Vzz_1e21_V_per_m2": 2.02, "asymmetry": 0.23, "isotope": "2H", "quadrupole_coupling_size_MHz": 0.139, "highest_NQR_line_MHz": 0.113}, "H3": {"Vzz_1e21_V_per_m2": 2.71, "asymmetry": 0.04, "isotope": "2H", "quadrupole_coupling_size_MHz": 0.188, "highest_NQR_line_MHz": 0.143}, "H4": {"Vzz_1e21_V_per_m2": 2.64, "asymmetry": 0.04, "isotope": "2H", "quadrupole_coupling_size_MHz": 0.183, "highest_NQR_line_MHz": 0.139}, "Cu": {"Vzz_1e21_V_per_m2": -15.7, "asymmetry": 0.37, "Vzz_axis": "at 90° to its shortest bond (to O)", "isotope": "63Cu", "quadrupole_coupling_size_MHz": 83.4, "highest_NQR_line_MHz": 42.6}, "C1": {"Vzz_1e21_V_per_m2": 3.84, "asymmetry": 0.39}, "C2": {"Vzz_1e21_V_per_m2": 3.73, "asymmetry": 0.57}, "C3": {"Vzz_1e21_V_per_m2": -3.94, "asymmetry": 0.07}, "C4": {"Vzz_1e21_V_per_m2": 2.13, "asymmetry": 0.52}, "O1": {"Vzz_1e21_V_per_m2": 9.79, "asymmetry": 0.86, "isotope": "17O", "quadrupole_coupling_size_MHz": 6.06, "highest_NQR_line_MHz": 1.64}, "O2": {"Vzz_1e21_V_per_m2": -15.0, "asymmetry": 0.94, "isotope": "17O", "quadrupole_coupling_size_MHz": 9.27, "highest_NQR_line_MHz": 2.48}, "O3": {"Vzz_1e21_V_per_m2": -11.5, "asymmetry": 0.58, "isotope": "17O", "quadrupole_coupling_size_MHz": 7.14, "highest_NQR_line_MHz": 2.02}}}, "ground_state": {"method": "r²SCAN+rVV10", "program": "dft", "energy_above_hull_meV_per_atom": 252, "magnetic_order": "ferromagnetic", "kind_of_order_is_decided_in_this_method": false}, "notes_on_the_results": {"notes": ["By Löwdin's projections, Cu's d orbitals hold 9.26 electrons, and dxy + dx²−y² − (dxz + dyz)/2 − dz² is −0.65, with z along the axis of Vzz. These counts move charge from anions to cations, so they compare only between sites with like neighbours, and to about 0.03 electron. A positive imbalance makes Vzz more positive, but uneven p orbitals, which aren't counted, often outweigh it.", "Where the asymmetry is near 1, Vzz's sign and axis say little.", "The remaining notes are on the crystal's structure and ground state.", "Its volume ends 7% smaller than in the measured structure from which it began. The calculation leaves out thermal and zero-point expansion.", "The magnetic order is undecided, since the lowest states are too close to rank with confidence."]}, "run_times": {"this_property": ["r²SCAN+rVV10 single point with electric field gradients (50 atoms, 72 k-points, spin-polarised): 76 s on 16 vCPUs (AMD EPYC).", "r²SCAN+rVV10 single point (50 atoms, 72 k-points, spin-polarised): 66 s on 16 vCPUs (AMD EPYC).", "Together these used 38 vCPU-minutes."]}}